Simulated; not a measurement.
{"material": "amorphous Ti₀.₆Si₀.₄O₂ on 4H-SiC", "family": "amorphous insulators on GaN and silicon carbide", "design": {"channel": "4H-SiC", "host": "Ti", "guest": "Si", "share": 0.4, "nitrogen": 0}, "what": "one cell of amorphous Ti₀.₆Si₀.₄O₂", "formula": "Ti21O70Si14", "method": "Quenched from the melt with the learned potential PET-MAD, which also gave the vibrations, and relaxed with its cell in r²SCAN (our DFT code). The gap with vibrations is from one snapshot, so its difference from the gap at rest is noisy. A gap is at Γ. It passes over one filled level for every 20 anions, and up to as many empty ones that are spread over fewer than ten atoms. The optical permittivity is from r²SCAN in VASP.", "check_against_measurements": {"summary": "Barriers for holes were compared with 18 photoemission values from three groups, mostly of simple oxides on GaN. A change of insulator within one group's values was 0.63 eV off, against 1.03 eV for predicting no change, but among the metal oxides alone it was hardly better than predicting no change. Barriers for electrons failed the same check (1.6 eV off, no better than no change), and oxynitrides, the interface's own dipole and the other properties are unchecked.", "properties": {"barrier for holes": {"bar": "missed, with an error in a change of 0.63 eV, where 0.5 was allowed and predicting no change gives 1.03", "least_change_taken_as_resolved": "0.65 eV"}}, "failed": {"barrier for electrons": "an error in a change of 1.63 eV, against a bar of 0.50 and 1.60 for predicting no change"}}, "caveats": ["The hybrid's gaps of these glasses can miss those of real films by about 2 eV either way. Silica's is 9.9 eV against a measured 8.9 (Afanas'ev and Stesmans, 2000), and MgO's barriers on GaN are 2.3 eV for holes and 0.1 for electrons, against a measured 1.2 and 2.8 (Supardan and colleagues, 2019)."], "caution": "Some of these results are doubtful; see the notes after them.", "quench_ps": 13.8, "partly_crystallised": false, "density_g_cm3": 2.694, "optical_permittivity_zz": 3.2, "gap_ev": {"r2scan": 3.737, "hse06": 4.976, "dielectric_dependent_pbe0": 6.387, "dielectric_dependent_pbe0_with_vibrations": 6.226}, "cations": {"Si": {"anions_around": 4.0, "median_bond_angstrom": 1.618}, "Ti": {"anions_around": 5.048, "median_bond_angstrom": 1.87}}, "largest_force_left_ev_angstrom": 0.054, "structure_from_learned_potential": {"lattice_angstrom": [[11.599, 0.0, 0.0], [0.0, 11.599, 0.0], [0.0, 0.0, 11.599]], "sites_fractional": [["O", 0.1296, 0.6395, 0.6578], ["Si", 0.1198, 0.6389, 0.5163], ["Ti", 0.1846, 0.8198, 0.3208], ["O", 0.6287, 0.4926, 0.0272], ["Si", 0.3401, 0.8789, 0.6822], ["Si", 0.8907, 0.1389, 0.314], ["O", 0.8009, 0.8919, 0.5577], ["O", 0.6204, 0.0618, 0.7955], ["O", 0.1728, 0.3928, 0.2182], ["O", 0.364, 0.8165, 0.2771], ["O", 0.804, 0.1021, 0.2093], ["O", 0.3961, 0.259, 0.1554], ["O", 0.59, 0.0574, 0.5635], ["Ti", 0.9739, 0.4709, 0.7874], ["O", 0.0607, 0.9395, 0.9605], ["Ti", 0.2639, 0.2078, 0.4664], ["Si", 0.2608, 0.6329, 0.7064], ["Ti", 0.0605, 0.0999, 0.9646], ["Si", 0.7984, 0.148, 0.0775], ["Si", 0.4651, 0.0312, 0.509], ["O", 0.8639, 0.0653, 0.4284], ["O", 0.5595, 0.9021, 0.2111], ["O", 0.024, 0.6192, 0.8879], ["O", 0.8076, 0.2889, 0.0766], ["O", 0.4118, 0.8835, 0.8022], ["Si", 0.5925, 0.0435, 0.9315], ["Ti", 0.3513, 0.4949, 0.5095], ["O", 0.5386, 0.6605, 0.8821], ["O", 0.393, 0.4837, 0.2342], ["Ti", 0.6654, 0.5349, 0.17], ["O", 0.8397, 0.4976, 0.9126], ["O", 0.1807, 0.7515, 0.4595], ["O", 0.3974, 0.6201, 0.4231], ["O", 0.5957, 0.7961, 0.4436], ["O", 0.0217, 0.1117, 0.2681], ["Ti", 0.1156, 0.5305, 0.1795], ["O", 0.1441, 0.9015, 0.1663], ["Ti", 0.318, 0.3477, 0.2576], ["Ti", 0.3841, 0.6381, 0.2738], ["O", 0.2249, 0.6481, 0.2347], ["O", 0.1495, 0.1805, 0.5677], ["O", 0.9099, 0.106, 0.0048], ["O", 0.1284, 0.4246, 0.8082], ["Ti", 0.3515, 0.1506, 0.0532], ["Ti", 0.6281, 0.7875, 0.2931], ["O", 0.3235, 0.3514, 0.4276], ["O", 0.1691, 0.7427, 0.0128], ["O", 0.3838, 0.1421, 0.535], ["O", 0.7806, 0.7773, 0.2982], ["Ti", 0.1672, 0.0594, 0.2355], ["O", 0.194, 0.5187, 0.0188], ["O", 0.2588, 0.6379, 0.8436], ["O", 0.6831, 0.1075, 0.0147], ["O", 0.1895, 0.5266, 0.474], ["O", 0.0615, 0.2846, 0.0006], ["Ti", 0.9156, 0.3651, 0.9954], ["O", 0.6068, 0.2521, 0.6848], ["Si", 0.7835, 0.3801, 0.3821], ["Ti", 0.9218, 0.7225, 0.2479], ["O", 0.2231, 0.9547, 0.6884], ["O", 0.5602, 0.6509, 0.2306], ["O", 0.185, 0.1095, 0.0727], ["Ti", 0.8829, 0.6326, 0.9955], ["O", 0.0918, 0.126, 0.8149], ["O", 0.3273, 0.5204, 0.662], ["O", 0.3561, 0.0244, 0.1725], ["O", 0.6243, 0.7998, 0.7024], ["O", 0.4982, 0.438, 0.5482], ["O", 0.462, 0.0123, 0.3726], ["O", 0.9159, 0.4941, 0.6451], ["Si", 0.0829, 0.8429, 0.0557], ["Ti", 0.5463, 0.8092, 0.8373], ["Ti", 0.1149, 0.0666, 0.6724], ["O", 0.9262, 0.334, 0.8338], ["O", 0.6532, 0.4879, 0.7498], ["O", 0.7674, 0.6919, 0.9162], ["O", 0.9853, 0.0068, 0.615], ["O", 0.763, 0.6389, 0.5573], ["O", 0.326, 0.7436, 0.6566], ["O", 0.7154, 0.352, 0.5001], ["O", 0.8658, 0.2742, 0.3414], ["O", 0.9641, 0.7659, 0.0882], ["O", 0.4664, 0.0935, 0.9656], ["Ti", 0.6227, 0.3936, 0.6217], ["Si", 0.6508, 0.1213, 0.6733], ["Si", 0.1577, 0.6287, 0.9355], ["Ti", 0.6946, 0.7809, 0.5661], ["O", 0.2962, 0.2661, 0.9456], ["O", 0.2041, 0.9693, 0.362], ["O", 0.0044, 0.5892, 0.2665], ["O", 0.6994, 0.4243, 0.2771], ["O", 0.601, 0.9048, 0.9486], ["O", 0.2429, 0.1872, 0.3123], ["Si", 0.858, 0.019, 0.5596], ["Si", 0.4315, 0.9415, 0.2554], ["O", 0.9825, 0.653, 0.4953], ["O", 0.0204, 0.8135, 0.3133], ["Si", 0.8794, 0.5668, 0.5308], ["O", 0.7985, 0.6136, 0.1395], ["Ti", 0.6631, 0.5633, 0.8849], ["Ti", 0.1826, 0.3666, 0.942], ["O", 0.9814, 0.4888, 0.0742], ["O", 0.7865, 0.1063, 0.6431], ["O", 0.8647, 0.4875, 0.4179], ["O", 0.414, 0.9213, 0.5734]]}, "structure_after_r2scan": {"lattice_angstrom": [[11.652, 0.597, -0.096], [0.597, 12.015, -0.194], [-0.096, -0.194, 11.122]], "sites_fractional": [["O", 0.1422, 0.6395, 0.6496], ["Si", 0.1251, 0.6545, 0.5071], ["Ti", 0.1989, 0.8303, 0.3313], ["O", 0.6231, 0.4812, 0.0078], ["Si", 0.357, 0.8629, 0.6936], ["Si", 0.9004, 0.1397, 0.3082], ["O", 0.8202, 0.8856, 0.5245], ["O", 0.6193, 0.0895, 0.7997], ["O", 0.1689, 0.3866, 0.204], ["O", 0.3721, 0.8112, 0.2813], ["O", 0.7993, 0.1181, 0.2103], ["O", 0.3991, 0.2401, 0.1802], ["O", 0.5857, 0.0167, 0.5745], ["Ti", 0.9548, 0.481, 0.8219], ["O", 0.0269, 0.9507, 0.982], ["Ti", 0.2553, 0.1946, 0.4791], ["Si", 0.2681, 0.6235, 0.7133], ["Ti", 0.0405, 0.1013, 0.972], ["Si", 0.7694, 0.1721, 0.081], ["Si", 0.462, 0.9991, 0.5132], ["O", 0.8811, 0.0701, 0.4252], ["O", 0.5582, 0.8686, 0.1889], ["O", 0.0092, 0.63, 0.8998], ["O", 0.7671, 0.308, 0.086], ["O", 0.4528, 0.8808, 0.7966], ["Si", 0.5805, 0.064, 0.9334], ["Ti", 0.3618, 0.4859, 0.4818], ["O", 0.5728, 0.6777, 0.8742], ["O", 0.3557, 0.4793, 0.2817], ["Ti", 0.676, 0.5249, 0.1536], ["O", 0.8027, 0.5692, 0.8735], ["O", 0.1885, 0.7626, 0.474], ["O", 0.4055, 0.6288, 0.4386], ["O", 0.6077, 0.7766, 0.4154], ["O", 0.0239, 0.0995, 0.2463], ["Ti", 0.1609, 0.5449, 0.2419], ["O", 0.1506, 0.896, 0.1708], ["Ti", 0.3037, 0.3286, 0.2726], ["Ti", 0.3978, 0.6386, 0.2854], ["O", 0.2383, 0.6739, 0.2424], ["O", 0.142, 0.1639, 0.5756], ["O", 0.8774, 0.1438, 0.9878], ["O", 0.1041, 0.4178, 0.8523], ["Ti", 0.3374, 0.1527, 0.0587], ["Ti", 0.6473, 0.7586, 0.261], ["O", 0.3012, 0.3368, 0.4491], ["O", 0.1602, 0.7549, 0.9907], ["O", 0.3769, 0.1129, 0.5398], ["O", 0.7932, 0.7906, 0.2948], ["Ti", 0.1773, 0.051, 0.2302], ["O", 0.1691, 0.5386, 0.0551], ["O", 0.2461, 0.596, 0.8507], ["O", 0.6501, 0.1344, 0.031], ["O", 0.1838, 0.5474, 0.4263], ["O", 0.0421, 0.2598, 0.0211], ["Ti", 0.8929, 0.3277, 0.9892], ["O", 0.6007, 0.2309, 0.6294], ["Si", 0.8212, 0.3876, 0.3856], ["Ti", 0.942, 0.7413, 0.2677], ["O", 0.2392, 0.9475, 0.7075], ["O", 0.5569, 0.6241, 0.2246], ["O", 0.1852, 0.0943, 0.064], ["Ti", 0.858, 0.6805, 0.9852], ["O", 0.0753, 0.1145, 0.8186], ["O", 0.3382, 0.5196, 0.6399], ["O", 0.3554, 0.0129, 0.1733], ["O", 0.6604, 0.8129, 0.6898], ["O", 0.5055, 0.4183, 0.49], ["O", 0.4764, 0.9876, 0.3709], ["O", 0.9432, 0.5216, 0.6644], ["Si", 0.0738, 0.8469, 0.0609], ["Ti", 0.5989, 0.8214, 0.8403], ["Ti", 0.1181, 0.0495, 0.6756], ["O", 0.8784, 0.3537, 0.83], ["O", 0.6219, 0.4626, 0.7268], ["O", 0.7786, 0.7828, 0.9187], ["O", 0.997, 0.9861, 0.6122], ["O", 0.778, 0.6424, 0.5427], ["O", 0.3324, 0.7338, 0.6993], ["O", 0.746, 0.3628, 0.5009], ["O", 0.8936, 0.273, 0.3388], ["O", 0.964, 0.7778, 0.1018], ["O", 0.4442, 0.105, 0.9512], ["Ti", 0.6203, 0.3717, 0.5925], ["Si", 0.648, 0.1048, 0.6615], ["Si", 0.1444, 0.6277, 0.9467], ["Ti", 0.7143, 0.7872, 0.5416], ["O", 0.2633, 0.281, 0.9926], ["O", 0.2165, 0.9746, 0.3715], ["O", 0.0152, 0.5963, 0.2472], ["O", 0.7397, 0.4489, 0.2824], ["O", 0.6091, 0.9333, 0.9546], ["O", 0.2302, 0.1847, 0.3156], ["Si", 0.8706, 0.0049, 0.5486], ["Si", 0.4373, 0.9229, 0.25], ["O", 0.986, 0.6637, 0.4857], ["O", 0.0319, 0.8312, 0.331], ["Si", 0.9034, 0.5722, 0.5365], ["O", 0.76, 0.6401, 0.124], ["Ti", 0.6503, 0.5424, 0.8632], ["Ti", 0.1358, 0.3788, 0.0061], ["O", 0.9512, 0.457, 0.0206], ["O", 0.7846, 0.0814, 0.6385], ["O", 0.9111, 0.4733, 0.4339], ["O", 0.4106, 0.8912, 0.565]]}, "notes_on_the_results": {"known_limit": "Against 12 measured cases on GaN and SiC, ten of this method's conduction edges were within about 0.8 eV, as often high as low. MgO's was about 3 eV too low, and that of an oxide of Al and Ti 1.5 eV too high. So a change in the barrier for electrons between insulators was no better than predicting none. "}, "run_times": ["r²SCAN and HSE06 on the channel's crystal in our DFT code (8 atoms): 8 s on 16 vCPUs (Intel Xeon).", "melt, quench and vibrations of the glass with PET-MAD, 6 runs (105 atoms): 3,016 to 3,149 s each on 4 vCPUs (AMD EPYC).", "r²SCAN relaxation of the glass in our DFT code, 6 runs (105 atoms): 225 to 812 s each on 16 vCPUs (AMD EPYC, Intel Xeon).", "levels of the glass in our DFT code, once with HSE06 and twice with dielectric-dependent PBE0, 6 runs (105 atoms): 251 to 456 s each on 16 vCPUs (AMD EPYC, Intel Xeon).", "melt and quench of the insulator on the channel with PET-MAD, 10 runs (285 atoms): 754 to 2,300 s each on 16 vCPUs (AMD EPYC, Intel Xeon).", "r²SCAN relaxation of the stack in our DFT code, 10 runs (381 atoms): 159 to 376 s each on 16 vCPUs (AMD EPYC, Intel Xeon)."]}